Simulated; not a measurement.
{"formula": "Zn11AlSn", "space_group": "C2/m", "property": "relaxed structure and formation energy", "method": {"name": "r²SCAN", "program": "dft", "known_error": "On alloys and other crystals with few anions or none in our tests, it missed measured formation enthalpies by 0.05 eV per atom and volumes by 1.5% on average. Its competing phases and elements may have used any of our builds. Put on one zero, their energies agreed within 0.13 meV per atom in nine of ten, but about one magnetic run in fifty ended in another state."}, "notes": ["A learned potential took the relaxation's first steps, and DFT finished it. No distortion of lower symmetry was looked for, except any that an order of spins or orbitals brings, so the crystal may be unstable against one.", "The values with spin–orbit coupling rest on a further run, with no atom moved. All the others leave it out.", "The hull is built from a list of measured and predicted phases of these elements, in the same method. Most of those were relaxed by a learned potential and then loosely by DFT, which in a few left the potential's cell as it was.", "The states at the Fermi level are averaged over about 0.1 eV.", "A label such as Zn1 counts that element's sites, in the structure's order.", "The formation energy is relative to hcp Zn, fcc Al and grey Sn.", "Our list of phases has no other structure of this formula, so none was compared.", "r²SCAN puts grey tin, the reference for Sn, about 0.1 eV per atom too far below white tin, the metal (against the real difference in Mehl et al., arXiv:2010.07168). So a metal's formation energy can be about 0.1 eV too high for each Sn atom, as our fit to measured intermetallics also finds, with a wide scatter. That changes its energy above the hull only where elemental Sn is a competing phase."], "structure": {"cell": {"a": 5.209, "b": 12.573, "c": 6.784, "beta": 112.32}, "sites": [["Zn", "2a", 0, 0, 0], ["Zn", "4f", 0.25, 0.25, 0.5], ["Zn", "8j", 0.1082, 0.1139, 0.7237], ["Zn", "8j", 0.1765, 0.3229, 0.8534], ["Al", "2b", 0, 0.5, 0], ["Sn", "2d", 0, 0.5, 0.5]], "relaxed_in": "r²SCAN", "before_relaxation": {"source": "a calculated one from the Alexandria database", "space_group": "C2/m", "cell": {"a": 5.428, "b": 12.628, "c": 6.853, "beta": 112.87}, "sites": [["Zn", "2a", 0, 0, 0], ["Zn", "4f", 0.25, 0.25, 0.5], ["Zn", "8j", 0.1088, 0.1132, 0.7227], ["Zn", "8j", 0.1759, 0.324, 0.851], ["Al", "2b", 0, 0.5, 0], ["Sn", "2d", 0, 0.5, 0.5]]}}, "values": {"formation_energy_eV_per_atom": 0.091, "energy_above_hull_meV_per_atom": 91, "cohesive_energy_eV_per_atom": 1.68, "band_gap_eV": 0.0, "states_at_fermi_level_per_eV_per_atom": 0.27, "unenhanced_sommerfeld_coefficient_mJ_per_K2_per_mol_of_atoms": 0.65, "density_g_per_cm3": 6.99, "volume_Å3_per_atom": 15.81, "magnetic_order": "none", "formation_energy_with_spin_orbit_eV_per_atom": 0.093, "band_gap_with_spin_orbit_eV": 0.0, "states_at_fermi_level_with_spin_orbit_per_eV_per_atom": 0.28, "dimensions_of_bonding": 3, "is_polar": false, "nearest_neighbours_Å": {"Zn–Zn": 2.56, "Zn–Al": 2.6, "Zn–Sn": 3.14}, "neighbours": {"Zn1": "8 Zn (4 at 2.59 and 4 at 2.74 Å), 2 Al at 2.60 Å and 2 Sn at 3.40 Å [icosahedron]", "Zn2": "10 Zn at 2.56 to 2.73 Å and 2 Sn at 3.40 Å [icosahedron]", "Zn3": "9 Zn at 2.56 to 2.86 Å, 1 Al at 2.61 Å and 2 Sn at 3.28 and 3.30 Å [distorted icosahedron]", "Zn4": "12 Zn at 2.60 to 3.20 Å, 1 Al at 2.74 Å and 1 Sn at 3.14 Å", "Al": "10 Zn (2 at 2.60, 4 at 2.61 and 4 at 2.74 Å) and 2 Sn at 3.39 Å [icosahedron]", "Sn": "18 Zn at 3.14 to 3.40 Å and 2 Al at 3.39 Å"}, "lowest_mixture_of_other_formulas": [{"formula": "Zn", "share_of_atoms": 0.846}, {"formula": "Al", "share_of_atoms": 0.077}, {"formula": "Sn", "share_of_atoms": 0.077}], "energy_above_that_mixture_meV_per_atom": 91}, "notes_on_the_results": {"notes": ["No lower state came from starting with parallel spins."]}, "run_times": {"relaxation_and_ground_state": ["The learned potential PET-MAD, first guess at the structure, which DFT may not use (13 atoms): 12 s on 4 vCPUs (Intel Xeon).", "r²SCAN single point, 2 runs (13 atoms): 12 s (48 k-points, spin-polarised) and 17 s (192 k-points, light settings) on 4 vCPUs (AMD EPYC).", "r²SCAN single point, 2 runs (13 atoms, 192 k-points, spin-polarised, light settings): 8 to 12 s each on 16 vCPUs (AMD EPYC).", "r²SCAN relaxation, 2 runs (13 atoms): 22 s (450 k-points, 4 steps) and 28 s (240 k-points, 10 steps) on 16 vCPUs (AMD EPYC).", "r²SCAN single point with band energies (13 atoms, 240 k-points, bands at 338 k-points): 18 s on 16 vCPUs (AMD EPYC).", "r²SCAN single point with density of states (13 atoms, 108 k-points, 864-point k-mesh for the density of states): 11 s on 16 vCPUs (AMD EPYC).", "r²SCAN+SOC single point with density of states (13 atoms, 108 k-points, 864-point k-mesh for the density of states): 46 s on 16 vCPUs (AMD EPYC).", "Together these used 41 vCPU-minutes."]}}